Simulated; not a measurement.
{"formula": "RuRh2Ga3", "space_group": "P-3m1", "property": "optical response and colour of a metal", "method": {"name": "r²SCAN", "program": "dft", "known_error": "In our tests on 21 metals, its reflectance near 633 nm missed the measured one by 4 percentage points in the median, but by 19 to 28 in copper, TiN and AuAl₂, and in an earlier test by 38 in VN."}, "notes": ["The spectrum is that of independent particles, without local fields or spin–orbit coupling. The free electrons' damping isn't calculated, but taken as 0.1 eV. The transitions between bands are smeared by 0.1 eV, and their lifetimes, which would smooth peaks and dips, are left out.", "A reflectance is a flat surface's at normal incidence, and the colour is that of its mirror reflection in daylight. They and ε are means over polarisations. The film is free-standing and has that mean ε, and the sunlight is AM1.5G. The sphere is far smaller than the wavelength, and a value for a range is a mean over photon energy.", "The lowest plasmon is taken as the first energy at which ε₁ rises through zero with an ε₂ under 2, or under 5 if that zero is sharp. The strongest peak of energy loss can lie far higher. Over 8 eV ε₁ often grazes zero, so the plasmon can be many eV wide, and another zero could have counted. Its energy hasn't been tested against measurement."], "structure": {"cell": {"a": 4.237, "c": 10.387}, "sites": [["Ru", "2d", "1/3", "2/3", 0.1685], ["Rh", "1a", 0, 0, 0], ["Rh", "1b", 0, 0, 0.5], ["Rh", "2d", "1/3", "2/3", 0.6631], ["Ga", "2c", 0, 0, 0.2482], ["Ga", "2d", "1/3", "2/3", 0.4148], ["Ga", "2d", "1/3", "2/3", 0.9167]], "relaxed_in": "r²SCAN", "starting_structure": "a guess, made by putting other elements into another crystal's structure, and relaxing or resizing it with learned potentials"}, "values": {"unscreened_plasma_energy_of_free_electrons_eV": 4.96, "least_unscreened_plasma_energy_over_polarisations_eV": 4.36, "polarisation_of_plasmon_and_onset": "across c", "lowest_plasmon_eV": 19.59, "interband_onset_eV": null, "reflectance_percent": {"450 nm": 47, "550 nm": 47, "633 nm": 46, "650 nm": 45}, "permittivity_at_633_nm": {"ε1": 4.6, "ε2": 16}, "interband_ε2": {"0.5 eV": 26, "0.75 eV": 17, "1 eV": 16, "1.25 eV": 17, "1.5 eV": 15, "2 eV": 16, "3 eV": 12, "5 eV": 4.9}, "colour_CIELAB": {"L*": 74, "a*": 0, "b*": 0, "C*": 0}, "sunlight_absorbed_by_an_opaque_piece_percent": 47, "daylight_through_a_10_nm_film_percent": 28, "width_of_hyperbolic_range_eV": 0.0, "absorption_of_a_small_sphere_in_water_um2_per_um3": {"400 to 700 nm": 15, "700 to 1350 nm": 7.9}, "mean_interband_ε2_from_800_to_2500_nm": 17}, "ground_state": {"method": "r²SCAN", "program": "dft", "energy_above_hull_meV_per_atom": 0, "magnetic_order": "none"}, "notes_on_the_results": {"notes": ["The free electrons' plasma energy is 4.96 eV (5.2 across c and 4.4 along c). The plasmon is given for light polarised across c, where the crystal conducts best. That polarisation's ε₁ first rises through zero at 1.41 eV, but with an ε₂ of 16 that is too damped to count as a plasmon. The lowest zero that is sharp, or has little loss, is the plasmon at 19.59 eV.", "Up to 8 eV, the mean ε₂ of the transitions between bands has a local peak of 11 at 6.5 eV. For light polarised across c, the ε₂ of the transitions between bands is already over 1 at 0.3 eV, the lowest energy that is looked at, so no onset is given. A clear window, in which it stays under 1 just above the plasmon, is looked for only where the plasmon lies under 5 eV.", "At 633 nm, depending on the polarisation, it reflects 45% across c and 47% along c, a contrast of 2 points.", "Between 0.5 and 5 eV, a small sphere of it in water absorbs with its most prominent peak at 4.70 eV, where its cross-section for each volume is 60 μm² per μm³ and ε is 0.19 + 6.0i. The sphere's plasmon needs ε₁ near −3.5 and a small ε₂.", "From 3.84 eV to 4.01 eV, ε₁ is negative for one polarisation and positive for another. But to count as hyperbolic it has to be larger in size than ε₂ in both, and no such range is 0.05 eV wide. Within that stretch it comes nearest at 3.95 eV, where ε is −0.54 + 11i across c and 0.54 + 11i along c."]}, "run_times": {"this_property": ["r²SCAN single point with independent-particle optics (12 atoms, 450 k-points, 171 bands, k·p interpolation between the k-points): 3.2 min on 4 vCPUs (Intel Xeon)."]}}